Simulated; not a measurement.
{"formula": "Cu11Sb3", "space_group": "Amm2", "property": "optical response and colour of a metal", "method": {"name": "r²SCAN", "program": "dft", "known_error": "In our tests on 21 metals, its reflectance near 633 nm missed the measured one by 4 percentage points in the median, but by 19 to 28 in copper, TiN and AuAl₂, and in an earlier test by 38 in VN."}, "notes": ["The spectrum is that of independent particles, without local fields or spin–orbit coupling. The free electrons' damping isn't calculated, but taken as 0.1 eV. The transitions between bands are smeared by 0.1 eV, and their lifetimes, which would smooth peaks and dips, are left out.", "A reflectance is a flat surface's at normal incidence, and the colour is that of its mirror reflection in daylight. They and ε are means over polarisations. The film is free-standing and has that mean ε, and the sunlight is AM1.5G. The sphere is far smaller than the wavelength, and a value for a range is a mean over photon energy.", "r²SCAN puts the filled d bands of Cu too high, so any transitions from them begin too low, in a true metal by some tenths of an eV.", "The lowest plasmon is taken as the first energy at which ε₁ rises through zero with an ε₂ under 2, or under 5 if that zero is sharp. The strongest peak of energy loss can lie far higher. Over 8 eV ε₁ often grazes zero, so the plasmon can be many eV wide, and another zero could have counted. Its energy hasn't been tested against measurement."], "values": {"unscreened_plasma_energy_of_free_electrons_eV": 4.69, "least_unscreened_plasma_energy_over_polarisations_eV": 3.73, "polarisation_of_plasmon_and_onset": "along a", "lowest_plasmon_eV": 15.53, "interband_onset_eV": null, "reflectance_percent": {"450 nm": 59, "550 nm": 63, "633 nm": 63, "650 nm": 63}, "permittivity_at_633_nm": {"ε1": -7.3, "ε2": 26}, "interband_ε2": {"0.5 eV": 100, "0.75 eV": 64, "1 eV": 37, "1.25 eV": 32, "1.5 eV": 29, "2 eV": 25, "3 eV": 14, "5 eV": 6.9}, "plasmonic_quality_−ε1/ε2_at_633_nm": 0.28, "colour_CIELAB": {"L*": 83, "a*": 0, "b*": 3, "C*": 3}, "sunlight_absorbed_by_an_opaque_piece_percent": 34, "daylight_through_a_10_nm_film_percent": 19, "width_of_hyperbolic_range_eV": 0.0, "absorption_of_a_small_sphere_in_water_um2_per_um3": {"400 to 700 nm": 14, "700 to 1350 nm": 4.4}, "mean_interband_ε2_from_800_to_2500_nm": 47}, "structure": {"cell": {"a": 4.24, "b": 19.103, "c": 4.833}, "sites": [["Cu", "2a", 0, 0, 0], ["Cu", "4d", 0, 0.0738, 0.4439], ["Cu", "4d", 0, 0.2137, 0.4561], ["Cu", "4e", 0.5, 0.0729, 0.1441], ["Cu", "4e", 0.5, 0.1473, 0.594], ["Cu", "4e", 0.5, 0.2206, 0.1479], ["Sb", "2b", 0.5, 0, 0.6304], ["Sb", "4d", 0, 0.1467, 0.955]], "relaxed_in": "r²SCAN", "starting_structure": "a calculated one from the Materials Project"}, "ground_state": {"method": "r²SCAN", "program": "dft", "energy_above_hull_meV_per_atom": 86, "magnetic_order": "none"}, "notes_on_the_results": {"notes": ["The free electrons' plasma energy is 4.69 eV (5.8 along a, 3.7 along b and 4.4 along c). The plasmon is given for light polarised along a, where the crystal conducts best. With the transitions between bands, the lowest plasmon lies at 15.53 eV, where that polarisation's ε₁ rises through zero and ε₂, with the free electrons' part, is 0.86.", "For light polarised along a, the ε₂ of the transitions between bands is already over 1 at 0.3 eV, the lowest energy that is looked at, so no onset is given. A clear window, in which it stays under 1 just above the plasmon, is looked for only where the plasmon lies under 5 eV.", "At 633 nm, by axis, ε is −3.3 + 19i along a, −8.0 + 28i along b and −11 + 30i along c. Depending on the polarisation, it reflects 57% along a, 64% along b and 67% along c, a contrast of 10 points.", "The absorption of a small sphere of it in water has no strong, clear peak between 0.5 and 5 eV, but rises to 73 μm² per μm³ by 5 eV. The sphere's plasmon needs ε₁ near −3.5 and a small ε₂.", "From 1.42 eV to 1.65 eV, ε₁ is negative for one polarisation and positive for another. But to count as hyperbolic it has to be larger in size than ε₂ in both, and no such range is 0.05 eV wide. Within that stretch it comes nearest at 1.52 eV, where ε is −8.1 + 21i along a, 3.2 + 31i along b and −8.8 + 37i along c."]}, "run_times": {"this_property": ["r²SCAN single point with independent-particle optics (14 atoms, 320 k-points, 61 empty bands): 42 min on 16 vCPUs (AMD EPYC)."]}}